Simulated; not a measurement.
{"formula": "SrGe6N8", "space_group": "Imm2", "property": "spontaneous polarisation and its reversal", "method": {"name": "r²SCAN, by the Berry phase along a path from a relaxed non-polar structure, at 0 K", "program": "The DFT code, with our own scripts for that structure, the path, the branch and the barrier", "known_error": "No measurement tests this route's polarisation, but those of 22 ferroelectric phases were typically 28% from the measured ones in our tests."}, "notes": ["The polarisation by this route is the change from the reference, a non-polar structure halfway to the reversed crystal, on the one branch that the Berry phase follows over 11 points of a path from there to the crystal, which are interpolated and not relaxed. It is the charge that this route carries, and one that moves other atoms, or turns whole molecules, can give another size or the opposite sign.", "The reference was relaxed with its symmetry held, and is given with its own axes, origin and order of sites.", "The shifts of the crystal's sites run from the reference to the crystal, and are measured from the mean of the N atoms.", "The reference is the top of the path. Another route could be easier.", "The ideal field comes from the path's steepest slope of the energy against the polarisation, with the whole crystal turning over at once. Real crystals switch at far lower fields, by moving the walls between domains, if they don't break down first.", "The search went on to far references, which take a large shear, or a shift of over 1.2 Å for some atom or 0.56 Å as a root mean square.", "Of three far references that were found, DFT was given only the two that a learned potential, PET-OMat, chose after relaxing each itself. No value here is the potential's.", "References were sought only in the crystal's primitive cell. An antipolar order that needs a larger cell wasn't tried, and could lie far lower, even below the crystal.", "The remaining notes are on the crystal's structure and ground state.", "The gap in r²SCAN is typically 20 to 30% too narrow, by our tests."], "caution": "Some of these results are doubtful; see the notes after them.", "structure": {"cell": {"a": 8.277, "b": 9.698, "c": 5.081}, "sites": [["Sr", "2a", 0, 0, 0], ["Ge", "4d", 0, 0.3754, 0.4875], ["Ge", "8e", 0.2054, 0.3406, -0.0003], ["N", "4c", 0.1989, 0, 0.5889], ["N", "4d", 0, 0.3088, 0.1457], ["N", "8e", 0.1871, 0.3096, 0.6407]], "relaxed_in": "r²SCAN", "starting_structure": "a guess, made by putting other elements into another crystal's structure, and relaxing or resizing it with learned potentials"}, "values": {"spontaneous_polarisation_μC_per_cm2": null, "switching_barrier_upper_bound_meV_per_atom": 327, "polar_well_depth_upper_bound_meV_per_atom": null, "ideal_switching_field_upper_bound_MV_per_cm": 61.8, "polarisation_by_this_route_μC_per_cm2": 128, "its_components_along_the_axes_μC_per_cm2": {"c": -128}, "quanta_between_branches_μC_per_cm2": {"c": 39.9}, "shifts_along_the_polarisation_Å": {"Sr": 0.66, "Ge1": 0.72, "Ge2": 0.66, "N1": 0.2, "N2": -0.08, "N3": -0.06}, "reference_band_gap_eV": 1.71, "reference_energy_above_the_crystal_meV_per_atom": 327, "reference_structure": {"space_group": "Immm", "cell": {"a": 4.273, "b": 8.681, "c": 10.258}, "sites": [["Sr", "2a", 0, 0, 0], ["Ge", "4j", 0.5, 0, 0.3802], ["Ge", "8l", 0, 0.2174, 0.3493], ["N", "4h", 0, 0.3236, 0.5], ["N", "4i", 0, 0, 0.3446], ["N", "8l", 0, 0.2989, 0.1814]]}}, "ground_state": {"method": "r²SCAN", "program": "dft", "energy_above_hull_meV_per_atom": 0, "magnetic_order": "none"}, "notes_on_the_results": {"notes": ["The polarisation is given as this route's and not as the crystal's, since a path with a barrier of over 300 meV per atom doesn't show that a field could reverse the crystal.", "The path has a gap at every point that was calculated.", "The reference lies so high that it says little of how firmly the crystal is polar, and no depth is given for the polar well.", "A far one, in space group F222, lies 709 meV per atom above the crystal. It gives no polarisation, since it has no gap, or one under 0.15 eV, in r²SCAN (whose gaps are usually too narrow)."]}, "run_times": {"this_property": ["r²SCAN relaxation, 3 runs (15 atoms): from 16 s (72 k-points, 3 steps) to 30 s (45 k-points, 13 steps) on 4 vCPUs (AMD EPYC), summing to 68 s.", "r²SCAN relaxation, 3 runs (15 atoms): from 13 s (160 k-points, 7 steps) to 27 s (210 k-points, 5 steps) on 16 vCPUs (AMD EPYC), summing to 62 s.", "r²SCAN single point (15 atoms, 288 k-points): 20 s on 4 vCPUs (AMD EPYC).", "r²SCAN single point, 2 runs (15 atoms): 17 s (480 k-points) and 26 s (504 k-points) on 16 vCPUs (AMD EPYC).", "r²SCAN single point with band energies (15 atoms, 72 k-points, bands at 71 k-points): 8 s on 16 vCPUs (AMD EPYC).", "r²SCAN single point with band energies, 2 runs (15 atoms, 72 k-points): 9 s (bands at 7 k-points) and 12 s (bands at 25 k-points) on 4 vCPUs (AMD EPYC).", "r²SCAN single point with Berry-phase polarisation, 13 runs (15 atoms, 6×6×6 k-mesh): 21 to 31 s each on 4 vCPUs (AMD EPYC), summing to 5.5 min.", "The learned potential PET-OMat, screening of polarisation-switching paths (15 atoms, 3 paths): 36 s on 4 vCPUs (AMD EPYC).", "Together these used 62 vCPU-minutes."]}}